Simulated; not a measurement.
{"formula": "Ra2HoCu2CoO7", "space_group": "Pmmm", "property": "effective masses", "method": {"name": "r²SCAN+U without spin–orbit coupling or phonons, as the bare bands' conductivity masses, averaged over each edge's carriers at 300 K", "program": "Our DFT code and BoltzTraP2 26.3.1", "known_error": "We have no test on magnets, whose masses depend strongly on the functional and the U."}, "notes": ["A carrier's mass is the harmonic mean over directions.", "The distance to the next band is the least at one k-point, among the states within 0.1 eV of the edge.", "Spin–orbit coupling on its heavy atoms can change the masses markedly.", "Real 4f levels, which are left out, can lie within the gap, and then take the place of a band edge.", "The moments are held in their order, which a real crystal may have lost at 300 K. Another order, even of nearly the same energy, can halve or double a heavy mass.", "Values are capped at 50 mₑ. A heavier mass is only rough, and the interpolation's noise can make it far too light.", "These masses can depend strongly on the U, and with the same U two codes differed by a quarter in one of our tests. Real carriers in such a crystal may hop as small polarons, which are left out.", "The remaining notes are on the crystal's structure and ground state.", "Nearly all the compounds of Ra from which the hull is built are copies of like elements' compounds, so a missing competing phase is likelier than usual.", "Ho is calculated as trivalent, with its 4f electrons held in the core, so their moment and levels are left out. Its PAW file is pslibrary's, regenerated with an added f projector that was set by agreement with VASP.", "r²SCAN binds monovalent Cu in oxides too weakly against divalent Cu and the metal, by about 0.1 eV for each Cu atom in our test against measurement. So it makes Cu₂O unstable against CuO and Cu, though the real one is stable.", "r²SCAN+U can choose the wrong magnetic order, or give one to a crystal that really has none."], "caution": "Some of these results are doubtful; see the notes after them.", "structure": {"cell": {"a": 3.87, "b": 3.872, "c": 12.103}, "sites": [["Ra", "2q", 0, 0, 0.3113], ["Ho", "1a", 0, 0, 0], ["Cu", "2t", 0.5, 0.5, 0.1277], ["Co", "1h", 0.5, 0.5, 0.5], ["O", "1d", 0.5, 0, 0.5], ["O", "2r", 0, 0.5, 0.1163], ["O", "2s", 0.5, 0, 0.1156], ["O", "2t", 0.5, 0.5, 0.3516]], "relaxed_in": "r²SCAN+U (U = 2.3 eV on Co)", "starting_structure": "a guess, made by putting other elements into another crystal's structure, with its cell estimated from like compounds, by learned potentials and a fit to DFT's volumes"}, "values": {"electron_mass_mₑ": 0.68, "electron_masses_by_direction_mₑ": {"along b": 0.26, "along a": 1.9, "along c": 9.0}, "electron_density_of_states_mass_mₑ": 2.2, "effective_density_of_conduction_states_at_300_K_per_cm3": 8.1e+19, "distance_to_the_next_conduction_band_of_its_spin_eV": 0.01, "hole_mass_mₑ": 0.58, "hole_masses_by_direction_mₑ": {"along b": 0.38, "along a": 0.39, "along c": "over 50"}, "hole_density_of_states_mass_mₑ": 2.9, "effective_density_of_valence_states_at_300_K_per_cm3": 1.2e+20, "distance_to_the_next_valence_band_of_its_spin_eV": 0.01}, "ground_state": {"method": "r²SCAN+U", "program": "our DFT code", "energy_above_hull_meV_per_atom": 32, "magnetic_order_without_4f_moments": "antiferromagnetic"}, "notes_on_the_results": {"notes": ["Holes: 0.38 mₑ along b, 0.39 along a and over 130 along c, with a harmonic mean of 0.58. Their density-of-states mass, with all bands and valleys, is 2.89 mₑ. At the edge's own wavevector, the next band of its spin lies 0.03 eV lower. Among the states within 0.1 eV of the edge, that vertical distance falls to about 0.01 eV.", "HSE06 puts a band edge in another valley, so the masses may differ from these.", "The gap of these bands, 0.35 eV, is well under HSE06's, 1.70, but HSE06 can overstate the gaps of such compounds, so either may be the nearer.", "The real crystal may be a metal, without these band edges.", "The magnetic cell is twice as large as the crystal's primitive cell. That folds the bands, so the next band can be the same one, brought from another wavevector.", "The remaining notes are on the crystal's structure and ground state.", "The crystal has moments on Cu, which has no U, and in our tests on such compounds the gap in r²SCAN+U was typically a third of HSE06's."]}, "run_times": {"this_property": ["Our DFT code, r²SCAN+U single point with band energies, 7 runs (26 atoms, 100 k-points, spin-polarised): from 60 s (bands at 1 k-point) to 2.9 min (bands at 320 k-points) on 16 vCPUs (AMD EPYC), summing to 14 min.", "BoltzTraP2, band interpolation and Boltzmann transport (26 atoms, 12 bands, 825 irreducible k-points): 20 s on 4 vCPUs (AMD EPYC).", "Together these used 3.8 vCPU-hours."]}}